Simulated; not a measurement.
{"formula": "Nd2CuO4", "space_group": "I4/mmm", "property": "lattice thermal conductivity", "of": {"temperature_K": 300}, "method": {"name": "the phonons' Boltzmann equation with three-phonon, four-phonon and isotope scattering but none by spins, and wave-like tunnelling between branches, on forces from r²SCAN", "program": "Our DFT code, phono3py 4.13 and FourPhonon 1.3, with our own scripts for the force constants", "known_error": "In our test of r²SCAN near 300 K on 44 crystals that are bonded in three dimensions, it lay typically 13% above single crystals' measured values and 50% above polycrystals', and one in ten was off by a factor of 2. None of those was a metal or a magnet, or held hydrogen."}, "notes": ["The conductivity is a mean over directions, for the perfect lattice as it is at 0 K, whether or not that survives to this temperature.", "The force constants were fitted to the forces in 50 randomly displaced supercells, with Born charges found by perturbation theory in our DFT code with PBEsol+U, on the crystal as relaxed in that, with a U of 7 eV on Cu.", "The strongest bonds set the cubic forces' share, which says little of a loosely held atom.", "The carriers' medians are weighted by the heat that each mode carries, and that of the free path needn't be the product of the other two. These medians follow whichever modes still carry the heat, so more scattering can raise them.", "Branches are counted from the lowest at each wavevector.", "The phonons' mesh has 1,690 wavevectors, and a listed mode's share of the heat is that of all its equivalent wavevectors together. The modes nearest Γ also stand for the longer waves that the mesh misses, so their shares, and those of the lowest frequencies, depend on the mesh.", "Tunnelling between branches is in the conductivity, and is left out of the shares of the heat and of the medians.", "The 4f levels of Nd, which scatter phonons and hold heat in a real crystal, are left out.", "An element's sites are numbered in the order in which the structure lists them.", "The heat capacity and the diffusivity too are the vibrations' alone.", "Wavevectors q are in the reciprocal axes of the conventional cell.", "Our tests of these vibrations against measurement had no crystal with a partly filled 4f shell in the core.", "The remaining notes are on the crystal's structure and ground state.", "Nd is calculated as trivalent, with its 4f electrons held in the core, so their moment and levels are left out. Its PAW file is pslibrary's, regenerated with an added f projector that was set by agreement with VASP.", "r²SCAN can choose the wrong magnetic order, or give one to a crystal that really has none."], "caution": "The crystal's structure or ground state is in some doubt; see the notes after the results.", "structure": {"cell": {"a": 3.949, "c": 12.267}, "sites": [["Nd", "4e", 0, 0, 0.351], ["Cu", "2a", 0, 0, 0], ["O", "4c", 0, 0.5, 0], ["O", "4d", 0, 0.5, 0.25]], "relaxed_in": "r²SCAN", "starting_structure": "a measured one from the Crystallography Open Database"}, "values": {"conductivity_W_per_m_K": 7.3, "conductivity_by_axis_W_per_m_K": {"a": 8.7, "b": 8.7, "c": 4.4}, "isotopically_pure_conductivity_W_per_m_K": 7.4, "conductivity_in_100_nm_grains_W_per_m_K": 5.3, "conductivity_by_axis_within_one_100_nm_grain_W_per_m_K": {"a": 6.4, "b": 6.4, "c": 3.2}, "frequency_below_which_heat_is_carried_in_100_nm_grains_cm-1": {"50%": 115, "90%": 422}, "percent_of_heat_by_the_lowest_three_branches_in_100_nm_grains": 50, "lattice_thermal_diffusivity_mm2_per_s": 2.9, "isochoric_heat_capacity_MJ_per_m3_K": 2.53, "heat_carriers": {"median_free_path_nm": 13, "median_speed_km_per_s": 3.1, "median_lifetime_ps": 5.4, "percent_of_heat_capacity_that_carries_half_the_heat": 2.6}, "frequency_below_which_heat_is_carried_cm-1": {"50%": 86, "90%": 405}, "percent_of_heat_by_frequency_cm-1": {"0 to 50": 29, "50 to 100": 28, "100 to 150": 14, "150 to 200": 8, "200 to 250": 3, "250 to 300": 2, "300 to 350": 1, "350 to 400": 5, "400 to 450": 7, "over 450": 4}, "percent_of_heat_by_branch": {"1": 12, "2": 33, "3": 19, "4": 3, "5": 4, "6": 3, "7 to 21": 27}, "modes_that_carry_the_most_heat": [{"branch": 2, "at": "q = (1/13, 0, 0)", "equivalent_wavevectors": 4, "frequency_cm-1": 27, "speed_km_per_s": 4.0, "lifetime_ps": 210, "percent_of_heat": 10.0}, {"branch": 2, "at": "q = (1/13, 0, 1/5)", "equivalent_wavevectors": 8, "frequency_cm-1": 30, "speed_km_per_s": 3.6, "lifetime_ps": 42, "percent_of_heat": 2.6}, {"branch": 3, "at": "q = (1/13, 0, 0)", "equivalent_wavevectors": 4, "frequency_cm-1": 38, "speed_km_per_s": 5.8, "lifetime_ps": 24, "percent_of_heat": 2.4}, {"branch": 3, "at": "q = (0, 0, 1/5)", "equivalent_wavevectors": 2, "frequency_cm-1": 31, "speed_km_per_s": 5.7, "lifetime_ps": 60, "percent_of_heat": 2.2}, {"branch": 1, "at": "q = (1/13, 0, 1/5)", "equivalent_wavevectors": 8, "frequency_cm-1": 29, "speed_km_per_s": 3.5, "lifetime_ps": 36, "percent_of_heat": 2.0}, {"branch": 3, "at": "q = (1/13, 1/13, 0)", "equivalent_wavevectors": 4, "frequency_cm-1": 61, "speed_km_per_s": 6.2, "lifetime_ps": 21, "percent_of_heat": 1.9}, {"branch": 3, "at": "q = (1/13, 0, 1/5)", "equivalent_wavevectors": 8, "frequency_cm-1": 45, "speed_km_per_s": 5.1, "lifetime_ps": 13, "percent_of_heat": 1.6}, {"branch": 3, "at": "q = (1/13, 1/13, 1/5)", "equivalent_wavevectors": 8, "frequency_cm-1": 63, "speed_km_per_s": 5.7, "lifetime_ps": 12, "percent_of_heat": 1.6}], "heat_capacity_weighted_anharmonic_linewidth_percent_of_frequency": 2.6, "cubic_forces_at_classical_thermal_displacements_percent_of_harmonic": 16, "four_phonon_percent_of_heat_carrying_phonons_scattering": 8, "tunnelling_percent_of_conductivity": 5}, "ground_state": {"method": "r²SCAN", "program": "our DFT code", "energy_above_hull_meV_per_atom": 0, "magnetic_order_without_4f_moments": "antiferromagnetic"}, "notes_on_the_results": {"notes": ["The forces are those of the antiferromagnetic state that was calculated, at 0 K. Its spins then have less symmetry than the crystal, so the fit averages the force constants over their domains, and misses the harmonic forces by 1.0%. Heat that the spins carry is left out, and so is their scattering of phonons. That scattering would lower the lattice's part, above all where the spins are disordered. In our test at 300 K, MnF₂, MnO and MnTe, and NiO and Fe₂O₃ with a U, came out at 0.7 to 1.4 times their measured conductivities, but Cr₂O₃ at 3.4 times.", "The conductivity would be 9% higher without four-phonon scattering, and 1% higher in the relaxation-time approximation.", "Our own correction for the longest sound waves, which phono3py's mesh samples poorly, gives 11% of the conductivity.", "The grains' walls are taken to scatter every phonon. The conductivity in grains includes 0.33 W/(m K) of tunnelling, which was calculated again with the walls' scattering added to the modes' widths. The values by axis within one grain include tunnelling.", "Tunnelling isn't calculated again for the mean values without four-phonon scattering and with one isotope of each element, but is held at 0.33 W/(m K).", "By the fitted force constants, the lowest optical mode at Γ is 122 cm⁻¹, moving the atoms mostly perpendicular to c, with 53% of its kinetic energy on Cu, 26% on O (24% on O1) and 22% on Nd; and the lowest mode of the waves that double the cell, at the zone-boundary point q = (0, 0, 1), is 57 cm⁻¹, moving the atoms mostly perpendicular to c, with 91% of its kinetic energy on Nd. A mode can be low because its atoms are heavy, so these shares needn't show which atom is held most loosely.", "A separate calculation of its harmonic spectrum, by frozen waves, found no imaginary mode at its own wavevectors.", "The remaining notes are on the crystal's structure and ground state.", "Learned potentials relaxed some other structures of this formula and put them higher, and DFT didn't calculate them, so one may still be lower.", "Without a U, the gap in r²SCAN of a compound with moments on an open d shell can be several times too narrow."]}, "run_times": {"this_property": ["Drawing of randomly displaced supercells: 1 s on 4 vCPUs (AMD EPYC).", "Our DFT code, r²SCAN single point, 54 runs (spin-polarised): from 43 s (42 atoms, 36 k-points) to 2.7 min (70 atoms, 45 k-points) on 16 vCPUs (AMD EPYC), summing to 73 min.", "Our DFT code, PBEsol+U single point, 6 runs (14 atoms, spin-polarised): from 9 s (36 k-points, light settings) to 29 s (256 k-points) on 4 vCPUs (AMD EPYC), summing to 98 s.", "Our DFT code, PBEsol+U search for the lowest filling of the orbitals, 2 runs (14 atoms, 3×3×3 k-mesh, spin-polarised, light settings): 8 to 11 s each on 4 vCPUs (AMD EPYC).", "Our DFT code, PBEsol+U relaxation (14 atoms, 120 k-points, spin-polarised, 6 steps): 28 s on 16 vCPUs (AMD EPYC).", "Our DFT code, PBEsol+U single point with band energies, 3 runs (14 atoms, 200 k-points, spin-polarised): from 10 s (bands at 33 k-points) to 17 s (bands at 128 k-points) on 16 vCPUs (AMD EPYC), summing to 38 s.", "Our DFT code, PBEsol+U DFPT permittivity and Born charges with their ground state (14 atoms, 200 k-points, 800-point k-mesh for the field's response in a reduced basis, spin-polarised): 4.6 min on 16 vCPUs (AMD EPYC).", "phono3py and FourPhonon, phonon Boltzmann transport with three-phonon scattering and randomly sampled four-phonon processes, after a fit of force constants to given forces (7 atoms, 1,690 three-phonon q-points): 4.7 min on 16 vCPUs (AMD EPYC).", "Together these used 22 vCPU-hours."]}}